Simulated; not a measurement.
{"property": "hyperfine couplings of a paramagnetic defect, as ESR and ENDOR would see them", "host": "tetragonal SrTiO₃", "formula": "SrTiO3", "defect": "Cd on a site of Ti", "symbol": "Cd_Ti", "charge": -1, "spin_S": "1/2", "method": "Every coupling is calculated by DFT, and not measured, in the plane-wave PAW program VASP 6.6.1 (a patched build), with the tensors as in Szász, Hornos, Marsman and Gali (Phys. Rev. B 88, 075202). Each is under its method's name: the screened hybrid HSE06; DD-PBE0, an unscreened hybrid with a share of 1/ε∞ = 0.177 of exact exchange (with ε∞ from r²SCAN in our DFT code); the meta-GGA r²SCAN; or the GGA PBEsol. With less exact exchange a trapped carrier tends to spread further. The cell has 130 sites, on r²SCAN's lattice from our DFT code, with the Γ point alone, a cutoff of 400 eV and the PAW files Cd_GW, O, Sr_sv_GW and Ti_sv. The starting structure and the spin came from an earlier search over sites, shapes and spins, in r²SCAN and HSE06 in our DFT code. HSE06 relaxed it at that spin, aiming at forces under 0.05 eV/Å. Each method was then made self-consistent at that one structure and spin, from HSE06's orbitals. The contact term includes VASP's perturbative term for the core's polarisation at O and Ti, which VASP finds with a GGA's potential in every method. It leaves out the frozen core's polarisation at Cd and Sr. The calculation is scalar-relativistic, with no spin–orbit coupling, and so has no g shift and no orbital term. It has no vibrations either. Nuclear spins, moments and abundances are from EasySpin's table, after Stone (IAEA INDC(NDS)-0658 and 0650).", "lab_check": "For nuclei other than transition-metal guests' own, the method passed its check against 73 measured couplings of 45 centres: HSE06's median error in a coupling's size was 7%, with 65 within 30%. DD-PBE0's was 7%, r²SCAN's 10% and PBEsol's 19%. HSE06's median error in 16 measured quadrupole couplings' sizes was 8%, and 58 of 71 centres had the point group of their source's model. Signs weren't checked, and many of the measured values were read from abstracts or from others' tables. Another 8 measured centres have no finished calculation.", "known_error": "In tests in HSE06 on a few centres, the largest coupling of the atom with the most spin changed by up to 7% in a cell twice as large (5 centres, in SiC, AlN, Si₃N₄ and HfO₂), by up to 3% with a higher cutoff and finer grids (9 centres), and by under 1% when relaxed further (10). In the first two of those tests, weaker couplings changed by up to 11% and 6%. All of those were at the Γ point. For five more centres in smaller cells of InGaZnO₄, In₂O₃ and ZnO, three of them at a mean-value point, the higher cutoff and finer grids changed none by over 4%. In narrower gaps the spin reaches further, and the errors are larger: for Se⁺ in Si, in PBEsol, 512 sites on a mesh changed the nearest Si's coupling by about 20%, and a weaker one by over a factor of two. Each PAW file was tested on a few small radicals or free ions, against all-electron X2C in PySCF in the same functional, with the coupling's operator by our own code. Each isotope below has VASP's error in a for the worst test with s-like spin, and for the worst with pure p or d spin, whose a comes from polarisation alone, where there was such a test. Those errors are percentages of the all-electron HSE06 value, and a positive one lies on the side away from zero. With p or d spin, much of r²SCAN's and PBEsol's difference from HSE06 in a is this error in the core's treatment, so b and the atoms' spins compare the functionals more fairly. The field gradients weren't tested in that way. Quadrupole couplings of B, Zn, Ga, Ge and In may be somewhat off. Searching 47 defects again, with three times the random moves, found a state that was over 0.1 eV lower at 5 of their 154 stable charges (3%), all in oxides.", "definitions": "Couplings are for H = S·A·I, with the state's whole spin S, and include the sign of the isotope's magnetic moment. The isotropic part a is the contact term. The axial part b is half of the dipolar principal value of largest size, so an axial tensor has a + 2b along its axis and a − b across it. At g = 2, 28.0 MHz splits a line by 1 mT. Vzz is the electric field gradient's principal value of largest size, and η is |Vxx − Vyy|/|Vzz|. In the methods other than HSE06, b and Vzz are from the principal values whose axes lie nearest to HSE06's. An atom's spin is the net spin, in electrons, of all the space that is nearer to it than to any other atom, so a vacancy's is shared among its neighbours. The parts by angular momentum are those within its PAW sphere, which misses much of a diffuse orbital and can take in some of a neighbour's. Places are in Å from the defect's middle. They and the axes are in the Cartesian frame of the primitive cell below. A small v is a vacancy.", "notes": ["In the search this charge was never the lowest, at any Fermi level in the gap, so it would be seen only out of equilibrium, as after light or irradiation.", "The a of Cd is rough here, as it leaves out the core's polarisation. VASP's term for that is 16% of it in HSE06, 19% of it in DD-PBE0, 20% of it in r²SCAN and 39% of it in PBEsol.", "In the search for starts, HSE06's perfect cell of this host gained energy by distorting, so some of the distortion here may be the host's own."], "structure_in_HSE06": {"in_words": "One Cd lies on a 6-fold site of Ti, with 6 O at 2.14 to 2.22 Å.", "atoms_as_element_x_y_z_spin": ["Cd 0.00 0.00 0.00 0.03", "O -1.30 1.70 0.02 0.01", "O 1.40 -1.62 -0.13 0.01", "O -1.59 -1.41 -0.38 0.00", "O 1.66 1.36 0.21 0.01", "O 0.17 0.24 -2.19 0.01", "O -0.34 -0.45 2.14 0.42", "Sr 2.75 -0.01 -1.97 0.00", "Sr -2.80 0.00 1.94 0.00", "Sr -0.02 2.79 -1.98 0.00", "Sr -0.01 -2.77 -2.00 0.00", "Sr 0.00 2.86 1.92 0.00", "Sr 0.02 -2.86 1.91 0.00", "Sr -2.79 0.02 -2.04 0.00", "Sr 2.86 -0.04 1.95 0.00", "O -1.26 -1.41 3.95 0.50"]}, "spin_on_all_atoms_by_element": {"HSE06": {"Cd": 0.03, "O": 1.03, "Sr": -0.01, "Ti": -0.04}, "DD-PBE0": {"Cd": 0.03, "O": 1.02, "Sr": -0.01, "Ti": -0.04}, "r²SCAN": {"Cd": 0.04, "O": 1.01, "Sr": -0.01, "Ti": -0.04}, "PBEsol": {"Cd": 0.04, "O": 0.98, "Sr": 0.0, "Ti": -0.03}}, "isotopes": {"¹¹¹Cd": {"I": "1/2", "γ/2π_MHz/T": -9.069, "natural_abundance_percent": 12.8, "tests_on_radicals": {"with s-like spin": {"all_electron_a_in_HSE06_MHz": -3658, "VASP's_error_percent": {"HSE06": -2, "r²SCAN": -4, "PBEsol": 2}}, "VASP's_error_in_b_in_HSE06_percent": 3}}, "¹⁷O": {"I": "5/2", "γ/2π_MHz/T": -5.774, "Q_barn": -0.0256, "natural_abundance_percent": 0.038, "tests_on_radicals": {"with s-like spin": {"all_electron_a_in_HSE06_MHz": -275, "VASP's_error_percent": {"HSE06": 3, "r²SCAN": 15, "PBEsol": 6}}, "with pure p spin": {"all_electron_a_in_HSE06_MHz": -58.8, "VASP's_error_percent": {"HSE06": 5, "r²SCAN": 69, "PBEsol": 19}}, "VASP's_error_in_b_in_HSE06_percent": 2}}, "⁴⁷Ti": {"I": "5/2", "γ/2π_MHz/T": -2.404, "Q_barn": 0.302, "natural_abundance_percent": 7.44, "tests_on_radicals": {"with pure d spin": {"all_electron_a_in_HSE06_MHz": 54.8, "VASP's_error_percent": {"HSE06": 21, "r²SCAN": -7}}, "with s-like spin": {"all_electron_a_in_HSE06_MHz": -40.1, "VASP's_error_percent": {"HSE06": -18, "r²SCAN": 28, "PBEsol": -20}}, "VASP's_error_in_b_in_HSE06_percent": 6}}, "⁸⁷Sr": {"I": "9/2", "γ/2π_MHz/T": -1.851, "Q_barn": 0.305, "natural_abundance_percent": 7.0, "tests_on_radicals": {"with s-like spin": {"all_electron_a_in_HSE06_MHz": -405, "VASP's_error_percent": {"HSE06": -2, "r²SCAN": 24, "PBEsol": -1}}, "VASP's_error_in_b_in_HSE06_percent": 8}}}, "about_the_shells": "No symmetry was imposed on the runs. The approximate point group has those of the crystal's operations that keep the nearby atoms within 0.07 Å (0.2 Å in a flexible network, if its bonds match), and the main spins and their couplings within 15%, in HSE06 or on a mesh if one was run. Spins and tensors are averaged over it, since the supercell and its k-point often have less symmetry than the defect. Where they split like nuclei by more than that, the group found is too low. A shell is the nuclei of one element that lie about as far from the defect's middle and whose principal values match within about 5% of the largest, by symmetry or by chance. Its values are their mean, and its place, neighbours and axis are those of one of them. Only the defect's own atoms, those with the most spin and the most strongly coupled are given, and none that lies nearly as close to the defect's image in the next cell. The values are for one frozen structure, whose spin can be gathered on fewer atoms than ESR finds. A real centre that hops or tunnels between like distortions shows their average, and one on another of the host's sites may differ.", "approximate_point_group": "C1", "shells": [{"nucleus": "¹¹¹Cd", "count": 1, "role": "the defect's own", "place_Å": "0.00 0.00 0.00", "from_the_nearest_atom_with_the_most_spin_Å": 4.38, "neighbours": "6 O at 2.14 to 2.22 Å", "spin_on_each_atom": {"HSE06": 0.027, "DD-PBE0": 0.03, "r²SCAN": 0.037, "PBEsol": 0.044}, "spin_in_its_sphere_in_HSE06": {"s": -0.002, "p": 0.003, "d": 0.027, "f": 0.001}, "isotropic_a_MHz": {"HSE06": 62.5, "DD-PBE0": 62.2, "r²SCAN": 75.1, "PBEsol": 45.4}, "axial_b_MHz": {"HSE06": -17.6, "DD-PBE0": -19.0, "r²SCAN": -21.2, "PBEsol": -23.4}, "principal_values_in_HSE06_MHz": [81.9, 78.3, 27.2], "axis_of_b_in_HSE06": "-0.05 -0.10 0.99"}, {"nucleus": "¹⁷O", "count": 1, "role": "the one with the most spin in HSE06", "place_Å": "-1.26 -1.41 3.95", "neighbours": "2 Ti at 2.02 to 2.09 Å, 1 O at 2.24 Å and 2 Sr at 2.64 to 2.80 Å", "spin_on_each_atom": {"HSE06": 0.499, "DD-PBE0": 0.479, "r²SCAN": 0.452, "PBEsol": 0.405}, "spin_in_its_sphere_in_HSE06": {"s": 0.011, "p": 0.424}, "isotropic_a_MHz": {"HSE06": -57.9, "DD-PBE0": -50.0, "r²SCAN": -75.5, "PBEsol": -33.8}, "core's_part_of_a_in_HSE06_MHz": 68.6, "axial_b_MHz": {"HSE06": -78.8, "DD-PBE0": -75.5, "r²SCAN": -71.1, "PBEsol": -61.4}, "principal_values_in_HSE06_MHz": [-215, 21.3, 20.4], "axis_of_b_in_HSE06": "-0.25 -0.25 0.94", "quadrupole_coupling_eQVzz/h_MHz": {"HSE06": -7.91, "DD-PBE0": -7.48, "r²SCAN": -6.78, "PBEsol": -5.72}, "η_in_HSE06": 0.32}, {"nucleus": "¹⁷O", "count": 1, "place_Å": "-0.34 -0.45 2.14", "from_the_nearest_atom_with_the_most_spin_Å": 2.24, "neighbours": "1 Ti at 1.91 Å, 1 Cd at 2.22 Å and 2 Sr at 2.45 to 2.51 Å", "spin_on_each_atom": {"HSE06": 0.423, "DD-PBE0": 0.411, "r²SCAN": 0.393, "PBEsol": 0.354}, "spin_in_its_sphere_in_HSE06": {"s": 0.008, "p": 0.365}, "isotropic_a_MHz": {"HSE06": -43.9, "DD-PBE0": -36.6, "r²SCAN": -61.1, "PBEsol": -23.3}, "core's_part_of_a_in_HSE06_MHz": 59.3, "axial_b_MHz": {"HSE06": -68.4, "DD-PBE0": -66.3, "r²SCAN": -63.7, "PBEsol": -55.3}, "principal_values_in_HSE06_MHz": [-181, 24.9, 24.0], "axis_of_b_in_HSE06": "-0.52 -0.55 0.66", "quadrupole_coupling_eQVzz/h_MHz": {"HSE06": -8.58, "DD-PBE0": -8.38, "r²SCAN": -8.01, "PBEsol": -7.33}, "η_in_HSE06": 0.19}, {"nucleus": "¹⁷O", "count": 1, "place_Å": "-2.72 -2.80 5.73", "from_the_nearest_atom_with_the_most_spin_Å": 2.69, "neighbours": "2 Ti at 1.89 to 2.06 Å and 2 Sr at 2.72 to 2.74 Å", "spin_on_each_atom": {"HSE06": 0.048, "DD-PBE0": 0.052, "r²SCAN": 0.06, "PBEsol": 0.07}, "spin_in_its_sphere_in_HSE06": {"s": 0.001, "p": 0.043}, "isotropic_a_MHz": {"HSE06": -8.64, "DD-PBE0": -8.01, "r²SCAN": -11.8, "PBEsol": -6.68}, "core's_part_of_a_in_HSE06_MHz": 7.03, "axial_b_MHz": {"HSE06": -8.11, "DD-PBE0": -8.76, "r²SCAN": -9.76, "PBEsol": -10.7}, "principal_values_in_HSE06_MHz": [-24.9, -0.62, -0.44], "axis_of_b_in_HSE06": "0.68 0.65 -0.35", "quadrupole_coupling_eQVzz/h_MHz": {"HSE06": 1.13, "DD-PBE0": 1.1, "r²SCAN": 1.09, "PBEsol": 0.99}, "η_in_HSE06": 0.92}, {"nucleus": "¹⁷O", "count": 1, "place_Å": "1.40 -1.62 -0.13", "from_the_nearest_atom_with_the_most_spin_Å": 4.87, "neighbours": "1 Ti at 1.79 Å, 1 Cd at 2.15 Å and 4 Sr at 2.62 to 2.99 Å", "spin_on_each_atom": {"HSE06": 0.011, "DD-PBE0": 0.012, "r²SCAN": 0.016, "PBEsol": 0.021}, "spin_in_its_sphere_in_HSE06": {"s": 0.001, "p": 0.01}, "isotropic_a_MHz": {"HSE06": -4.34, "DD-PBE0": -4.5, "r²SCAN": -5.85, "PBEsol": -5.39}, "core's_part_of_a_in_HSE06_MHz": 1.64, "axial_b_MHz": {"HSE06": -2.03, "DD-PBE0": -2.31, "r²SCAN": -2.86, "PBEsol": -3.42}, "principal_values_in_HSE06_MHz": [-8.4, -2.36, -2.26], "axis_of_b_in_HSE06": "0.59 -0.59 -0.55", "quadrupole_coupling_eQVzz/h_MHz": {"HSE06": -0.92, "DD-PBE0": -0.93, "r²SCAN": -0.98, "PBEsol": -1.01}, "η_in_HSE06": 0.29}, {"nucleus": "¹⁷O", "count": 1, "place_Å": "-1.30 1.70 0.02", "from_the_nearest_atom_with_the_most_spin_Å": 5.01, "neighbours": "1 Ti at 1.81 Å, 1 Cd at 2.14 Å and 4 Sr at 2.58 to 3.04 Å", "spin_on_each_atom": {"HSE06": 0.011, "DD-PBE0": 0.013, "r²SCAN": 0.017, "PBEsol": 0.021}, "spin_in_its_sphere_in_HSE06": {"s": 0.001, "p": 0.011}, "isotropic_a_MHz": {"HSE06": -4.08, "DD-PBE0": -4.22, "r²SCAN": -5.65, "PBEsol": -5.09}, "core's_part_of_a_in_HSE06_MHz": 1.73, "axial_b_MHz": {"HSE06": -2.13, "DD-PBE0": -2.42, "r²SCAN": -3.02, "PBEsol": -3.58}, "principal_values_in_HSE06_MHz": [-8.35, -1.99, -1.91], "axis_of_b_in_HSE06": "-0.40 0.81 -0.43", "quadrupole_coupling_eQVzz/h_MHz": {"HSE06": -1.49, "DD-PBE0": -1.52, "r²SCAN": -1.57, "PBEsol": -1.65}, "η_in_HSE06": 0.24}, {"nucleus": "⁴⁷Ti", "count": 1, "place_Å": "0.07 0.11 3.93", "from_the_nearest_atom_with_the_most_spin_Å": 2.02, "neighbours": "6 O at 1.87 to 2.05 Å", "spin_on_each_atom": {"HSE06": -0.031, "DD-PBE0": -0.027, "r²SCAN": -0.025, "PBEsol": -0.017}, "spin_in_its_sphere_in_HSE06": {"s": -0.002, "p": -0.003, "d": -0.03}, "isotropic_a_MHz": {"HSE06": 4.51, "DD-PBE0": 4.1, "r²SCAN": 5.6, "PBEsol": 3.27}, "core's_part_of_a_in_HSE06_MHz": -1.55, "axial_b_MHz": {"HSE06": 0.18, "DD-PBE0": 0.15, "r²SCAN": 0.17, "PBEsol": 0.09}, "principal_values_in_HSE06_MHz": [4.87, 4.33, 4.32], "axis_of_b_in_HSE06": "0.70 0.70 0.17", "quadrupole_coupling_eQVzz/h_MHz": {"HSE06": -26.6, "DD-PBE0": -26.3, "r²SCAN": -26.1, "PBEsol": -25.3}, "η_in_HSE06": 0.83}, {"nucleus": "⁸⁷Sr", "count": 1, "place_Å": "0.02 -2.86 1.91", "from_the_nearest_atom_with_the_most_spin_Å": 2.81, "neighbours": "11 O at 2.45 to 2.96 Å", "spin_on_each_atom": {"HSE06": -0.004, "DD-PBE0": -0.004, "r²SCAN": -0.004, "PBEsol": -0.003}, "spin_in_its_sphere_in_HSE06": {"s": -0.002, "d": -0.004}, "isotropic_a_MHz": {"HSE06": 3.79, "DD-PBE0": 3.34, "r²SCAN": 4.37, "PBEsol": 2.47}, "axial_b_MHz": {"HSE06": -0.17, "DD-PBE0": -0.16, "r²SCAN": -0.15, "PBEsol": -0.15}, "principal_values_in_HSE06_MHz": [4.11, 3.81, 3.46], "quadrupole_coupling_eQVzz/h_MHz": {"HSE06": -32.3, "DD-PBE0": -32.5, "r²SCAN": -33.8, "PBEsol": -32.6}, "η_in_HSE06": 0.13}], "agreement_between_methods": {"about": "Each is against HSE06. The overlap is 1 − Σ|s − s′|/Σ(|s| + |s′|) over all atoms, and is 1 where their spins are the same. The counts and the mean are over the shells above that have a principal value of 5 MHz or more in HSE06, and the mean is of the changes' sizes, in the principal value whose axis lies nearest to that of HSE06's largest.", "DD-PBE0": {"overlap_of_the_atoms'_spins": 0.97, "shells_with_the_same_sign_of_a": "6 of 6", "same_strongest_shell": true, "mean_change_in_the_largest_principal_value_percent": 6}, "r²SCAN": {"overlap_of_the_atoms'_spins": 0.93, "shells_with_the_same_sign_of_a": "6 of 6", "same_strongest_shell": true, "mean_change_in_the_largest_principal_value_percent": 22}, "PBEsol": {"overlap_of_the_atoms'_spins": 0.85, "shells_with_the_same_sign_of_a": "6 of 6", "same_strongest_shell": true, "mean_change_in_the_largest_principal_value_percent": 28}}, "host_crystal": {"space_group": "I4/mcm", "primitive_cell_Å": ["-5.5178 0.0000 0.0000", "0.0000 -5.5178 0.0000", "2.7589 2.7589 3.9129"], "supercell_matrix": [[-2, 1, 0], [-1, -1, 1], [2, 1, 3]], "nearest_image_Å": 12.3}, "run_times": ["a rough start in PBEsol or PBEsol+U, an HSE06 relaxation, and the couplings in HSE06 and then in the three other methods, in VASP (130 atoms): 6,035 s on 16 vCPUs (AMD EPYC)."]}